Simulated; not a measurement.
{"formula": "RhPt2Ag", "space_group": "P4/mmm", "property": "relaxed structure and formation energy", "method": {"name": "r²SCAN", "program": "dft", "known_error": "On alloys and other crystals with few anions or none in our tests, it missed measured formation enthalpies by 0.05 eV per atom and volumes by 1.5% on average. Its competing phases and elements may have used any of our builds. Put on one zero, their energies agreed within 0.13 meV per atom in nine of ten, but about one magnetic run in fifty ended in another state."}, "notes": ["A learned potential took the relaxation's first steps, and DFT finished it. No distortion of lower symmetry was looked for, except any that an order of spins or orbitals brings, so the crystal may be unstable against one.", "The values with spin–orbit coupling rest on a further run, with no atom moved and the spins started along c. All the others leave it out.", "The hull is built from a list of measured and predicted phases of these elements, in the same method. Most of those were relaxed by a learned potential and then loosely by DFT, which in a few left the potential's cell as it was.", "In our tests the cohesive energies of 22 transition metals missed by 0.4 eV per atom on average, and a compound carries its elements' errors in proportion.", "The states at the Fermi level are averaged over about 0.1 eV.", "The formation energy is relative to fcc Rh, fcc Pt and fcc Ag.", "Our list of phases has no other structure of this formula, so none was compared.", "The magnetic orders were compared without spin–orbit coupling, which is strong on Rh, and can change which is lowest.", "r²SCAN can give a metal moments that are too large, or that the real one lacks, and can choose the wrong order."], "caution": "Some of these results are doubtful; see the notes after them.", "values": {"formation_energy_eV_per_atom": -0.011, "energy_above_hull_meV_per_atom": 45, "cohesive_energy_eV_per_atom": 4.93, "band_gap_eV": 0.0, "states_at_fermi_level_per_eV_per_atom": 0.78, "unenhanced_sommerfeld_coefficient_mJ_per_K2_per_mol_of_atoms": 1.84, "density_g_per_cm3": 16.16, "volume_Å3_per_atom": 15.44, "magnetic_order": "ferromagnetic", "kind_of_order_is_decided_in_this_method": true, "net_moment_μB_per_formula_unit": 1.77, "formation_energy_with_spin_orbit_eV_per_atom": -0.003, "band_gap_with_spin_orbit_eV": 0.0, "states_at_fermi_level_with_spin_orbit_per_eV_per_atom": 0.96, "dimensions_of_bonding": 3, "is_polar": false, "nearest_neighbours_Å": {"Rh–Pt": 2.73, "Ag–Ag": 2.77}, "neighbours": {"Rh": "8 Pt at 2.73 Å and 4 Rh at 2.77 Å [cuboctahedron]", "Pt": "4 Rh at 2.73 Å, 4 Pt at 2.77 Å and 4 Ag at 2.89 Å [cuboctahedron]", "Ag": "4 Ag at 2.77 Å and 8 Pt at 2.89 Å [cuboctahedron]"}, "lowest_mixture_of_other_formulas": [{"formula": "PtAg", "space_group": "R-3m", "share_of_atoms": 0.5, "formation_energy_eV_per_atom": -0.082, "structure_is_from": "the Materials Project"}, {"formula": "RhPt", "space_group": "I4_1/amd", "share_of_atoms": 0.5, "formation_energy_eV_per_atom": -0.029, "structure_is_from": "Alexandria"}], "energy_above_that_mixture_meV_per_atom": 45}, "structure": {"cell": {"a": 2.766, "c": 8.071}, "sites": [["Rh", "1a", 0, 0, 0], ["Pt", "2h", 0.5, 0.5, 0.2358], ["Ag", "1b", 0, 0, 0.5]], "relaxed_in": "r²SCAN", "before_relaxation": {"source": "a calculated one from the Alexandria database", "space_group": "P4/mmm", "cell": {"a": 2.785, "c": 8.141}, "sites": [["Rh", "1a", 0, 0, 0], ["Pt", "2h", 0.5, 0.5, 0.234], ["Ag", "1b", 0, 0, 0.5]]}}, "notes_on_the_results": {"notes": ["Spin–orbit coupling's change in the states at the Fermi level is so large that it may come from a sharp peak in the density of states, and is then unreliable."]}, "run_times": {"relaxation_and_ground_state": ["The learned potential PET-MAD, first guess at the structure, which DFT may not use (4 atoms): 14 s on 4 vCPUs (AMD EPYC).", "r²SCAN single point, 13 runs: from 9 s (4 atoms, 486 k-points, light settings) to 53 s (8 atoms, 243 k-points, spin-polarised, light settings) on 4 vCPUs (Intel Xeon), summing to 4.8 min.", "r²SCAN single point, 3 runs (spin-polarised): from 35 s (16 atoms, 192 k-points, light settings) to 3.2 min (16 atoms, 1,156 k-points) on 16 vCPUs (Intel Xeon), summing to 4.7 min.", "r²SCAN relaxation (4 atoms, 588 k-points, spin-polarised, 5 steps): 20 s on 4 vCPUs (Intel Xeon).", "r²SCAN relaxation, 5 runs (spin-polarised): from 13 s (8 atoms, 392 k-points, 4 steps) to 1.9 min (16 atoms, 1,156 k-points, 5 steps) on 16 vCPUs (Intel Xeon), summing to 3.6 min.", "r²SCAN single point, 3 runs (8 atoms, spin-polarised, light settings): from 60 s (300 k-points) to 3.0 min (294 k-points) on 4 vCPUs (Intel Xeon), summing to 6.2 min.", "r²SCAN single point, 2 runs (16 atoms, spin-polarised, light settings): 36 s (256 k-points) and 68 s (150 k-points) on 16 vCPUs.", "r²SCAN single point with band energies (4 atoms, 4,624 k-points, bands at 313 k-points, spin-polarised): 20 s on 16 vCPUs (Intel Xeon).", "r²SCAN single point with density of states (4 atoms, 2,250 k-points, spin-polarised): 42 s on 4 vCPUs (Intel Xeon).", "r²SCAN+SOC single point with density of states (4 atoms, 2,250 k-points): 19 s on 16 vCPUs (AMD EPYC).", "Together these used 3.7 vCPU-hours."]}}